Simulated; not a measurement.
{"series": "Substitutes for Zn, and its vacancy, at the threading edge (a-type) dislocation (8 ring) in ZnO", "what_changes": "the defect", "about": "These values are gathered from the members' own records, and the series may have further members that aren't given here. A pair of members is compared in the methods that have both. The methods disagree on it if two put it in opposite orders, each by more than any stated margin, and it's otherwise too close to tell if one is within that margin. Signs are counted likewise. A percentage is null where the mean size is within the margin. Agreement between methods doesn't show that they're right.", "quantities": [{"quantity": "the binding energy at the best place found, with the Fermi level at mid-gap unless a note says otherwise, in eV (positive for attraction)", "methods_and_checks": ["Plane-wave PAW DFT, on periodic arrays of dislocations 1 to 4 nm apart. r²SCAN relaxed the structures, and the other methods are single points. This kind of calculation missed its small check against measurements. In Si, r²SCAN binds neutral O 44% and neutral B 90% more strongly than measured, and neutral Au 53% more weakly, though measurements average over sites. A weaker check of sites, mostly against images of nitride alloys, passed with 9 of 10: in eight cases in GaN, AlN and diamond (four from one experiment) r²SCAN puts the solute on the observed side of the core, as its size alone would, and in GaN it picks the dislocation that gathers more Al, but not the one that gathers more Mg. Binding energies in other hosts, and the charge levels, are unchecked."], "members": [{"member": "vacancy", "note": "Its charge is −1 at the core and −2 in the perfect crystal. Its record lists doubts.", "r²SCAN": 2.32, "HSE06": 2.47, "dielectric-dependent r²SCAN hybrid": 2.47}, {"member": "Li", "note": "Its charge is −1 at the core and −1 in the perfect crystal.", "r²SCAN": 0.52, "HSE06": 0.61, "dielectric-dependent r²SCAN hybrid": 0.64}, {"member": "Na", "note": "Its charge is −1 at the core and −1 in the perfect crystal.", "r²SCAN": 0.9, "HSE06": 0.93, "dielectric-dependent r²SCAN hybrid": 0.99}, {"member": "Mg", "r²SCAN": 0.23, "HSE06": 0.21, "dielectric-dependent r²SCAN hybrid": 0.21}, {"member": "Al", "note": "Its charge is +1 at the core and +1 in the perfect crystal.", "r²SCAN": 0.38, "HSE06": 0.44, "dielectric-dependent r²SCAN hybrid": 0.46}, {"member": "Fe", "note": "Its charge is +1 at the core and +1 in the perfect crystal.", "r²SCAN": 0.25, "HSE06": 0.26, "dielectric-dependent r²SCAN hybrid": 0.25}, {"member": "Cu", "r²SCAN": 0.87, "HSE06": 0.71, "dielectric-dependent r²SCAN hybrid": 0.66}, {"member": "Ga", "note": "Its charge is +1 at the core and +1 in the perfect crystal.", "r²SCAN": 0.23, "HSE06": 0.26, "dielectric-dependent r²SCAN hybrid": 0.27}, {"member": "Ag", "note": "Its charge is 0 at the core and −1 in the perfect crystal.", "r²SCAN": 1.22, "HSE06": 1.34, "dielectric-dependent r²SCAN hybrid": 1.37}, {"member": "Cd", "r²SCAN": 0.89, "HSE06": 0.89, "dielectric-dependent r²SCAN hybrid": 0.94}, {"member": "In", "note": "Its charge is +1 at the core and +1 in the perfect crystal.", "r²SCAN": 0.9, "HSE06": 0.89, "dielectric-dependent r²SCAN hybrid": 0.93}, {"member": "Sn", "note": "Its charge is +2 at the core and +2 in the perfect crystal.", "r²SCAN": 1.1, "HSE06": 1.14, "dielectric-dependent r²SCAN hybrid": 1.17}, {"member": "Hg", "r²SCAN": 0.93, "HSE06": 0.93, "dielectric-dependent r²SCAN hybrid": 0.98}], "agreement": {"margin": 0.03, "all methods": {"on_each_member's_sign": {"agree": 13, "disagree": 0}, "on_each_pair's_order": {"agree": 66, "disagree": 0, "too_close_to_tell": 12}}, "HSE06 against r²SCAN": {"on_each_member's_sign": {"agree": 13, "disagree": 0}, "on_each_pair's_order": {"agree": 67, "disagree": 0, "too_close_to_tell": 11}, "mean_difference": 0.0262, "mean_absolute_difference_as_percent_of_the_mean_size": 6.7, "mean_absolute_difference_in_changes_between_members_as_percent_of_their_mean_size": 13.9}, "dielectric-dependent r²SCAN hybrid against r²SCAN": {"on_each_member's_sign": {"agree": 13, "disagree": 0}, "on_each_pair's_order": {"agree": 66, "disagree": 0, "too_close_to_tell": 12}, "mean_difference": 0.0462, "mean_absolute_difference_as_percent_of_the_mean_size": 9.9, "mean_absolute_difference_in_changes_between_members_as_percent_of_their_mean_size": 16.2}}}]}